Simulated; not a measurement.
{"formula": "SrMoN3", "space_group": "P1", "property": "point defect", "of": {"defect": "interstitial H"}, "method": {"name": "HSE06 supercell at one k-point, with the atoms held where r²SCAN left them after a search in PBEsol, and corrected for its size", "program": "VASP 6.6.1, with our DFT code for the band gap and the permittivities, and pydefect 0.10.1 for the correction", "known_error": "Hydrogen's levels were 0.09 eV from measured ones on average in eight semiconductors."}, "notes": ["Charges from +1 to −1 were calculated, in a supercell of 60 atoms whose images lie 9.7 Å apart. There, at one mean-value k-point, away from Γ, VASP relaxed eleven defect structures with PBEsol, and then, with r²SCAN, the best at each charge that the defect held. A relaxation stops, often at its first step in the second functional, once it is predicted to gain under 4 meV more in the first or 8 meV in the second, and that gain is counted. One that runs out of steps may have up to 50 meV left. The size correction (after Kumagai and Oba) uses a static permittivity of 13 to 22 by axis.", "Only its likeliest places were calculated, so a lower one may have been missed. Only the nearest neighbours are listed, so longer bonds may be left out."], "caution": "Some of these results are doubtful; see the notes after them.", "structure": {"cell": {"a": 3.665, "b": 6.319, "c": 6.616, "alpha": 109.94, "beta": 96.42, "gamma": 90.7}, "sites": [["Sr", "1a", 0, 0, 0], ["Sr", "1a", 0.0637, 0.5366, 0.4672], ["Mo", "1a", 0.4763, 0.5125, 0.984], ["Mo", "1a", 0.5392, 0.037, 0.4802], ["N", "1a", 0.0642, 0.1056, 0.4229], ["N", "1a", 0.5127, 0.337, 0.1422], ["N", "1a", 0.5221, 0.8096, 0.1673], ["N", "1a", 0.5531, 0.8701, 0.6455], ["N", "1a", 0.6517, 0.3822, 0.6819], ["N", "1a", 0.9462, 0.4907, 0.8427]], "relaxed_in": "r²SCAN", "starting_structure": "a calculated one from the Alexandria database"}, "values": {"host_band_gap_eV": 1.42, "stable_charges": [1, 0], "further_charges_may_be_stable": true, "transition_levels": [{"charges": "+1/0", "above_valence_band_eV": null, "below_conduction_band_eV": null}]}, "ground_state": {"method": "r²SCAN", "program": "our DFT code", "energy_above_hull_meV_per_atom": 54, "magnetic_order": "none"}, "notes_on_the_results": {"notes": ["VASP then ran HSE06 on four of the defect's structures and on the perfect cell, with the atoms held. Those are the states that were stable in r²SCAN or might become so, and the hybrid hasn't tested any other charge. The valence-band top is the perfect cell's highest level, moved by r²SCAN's step from its k-point to the true top, and the gap of 1.4 eV is HSE06's by our DFT code.", "A carrier is widely spread in the hybrid. In so small a cell its exchange with itself and the size correction then make its level too deep, so that isn't settled.", "A charge of −1 isn't counted, since its last carriers are probably the band's own, which only so small a cell holds near the defect.", "As the Fermi level rises through the gap, the defect's charge seems to go from +1 to 0, then −1. (+1/0) isn't settled, and came out 1.33 eV above the valence-band top and 0.10 eV below the conduction-band bottom. (0/−1) isn't settled, and came out 1.35 eV above the valence-band top and 0.08 eV below the conduction-band bottom.", "Counting from the valence-band top, the study from r²SCAN's energies, in the same gap, has (+1/0) shallow, about 0.046 eV from the conduction-band bottom by a hydrogen-like model.", "At a charge of +1, it has 1 N at 1.03 Å. At a charge of 0, with one unpaired electron and 52% of the atoms' spin on three Mo, it has 1 N at 1.03 Å. At a charge of −1, it has 1 N at 1.04 Å.", "At a charge of −1, HSE06 leaves a force of 0.8 eV/Å, net of any in the perfect cell, on an atom, so that state might gain up to some tenths of an eV by relaxing. At a charge of 0 and −1 a carrier has a wide orbital, which in so small a cell gains up to 0.15 eV too much by exchange with itself, so it may be bound that much less.", "In r²SCAN the lowest state at a charge of −1 came from the proton's own structure, and lies 0.41 eV below the best from the other starting structures. From +1 to that state the H stays bonded to N, and the highest filled orbital then has its largest share, 20%, on one Mo.", "The remaining notes are on the crystal's structure and ground state.", "Learned potentials relaxed some other structures of this formula and put them higher, and DFT didn't calculate them, so one may still be lower.", "At its size, the gap in r²SCAN is typically 20 to 40% too narrow, by our tests, and can be under half the real one."]}, "run_times": {"this_property": ["Our DFT code, r²SCAN single point (10 atoms, 60 k-points): 8 s on 4 vCPUs (AMD EPYC).", "Our DFT code, HSE06 single point with band energies (10 atoms, 128 k-points, bands at 4 k-points): 2.5 min on 16 vCPUs (AMD EPYC).", "Our DFT code, r²SCAN single point with band energies (10 atoms, 128 k-points, bands at 4 k-points): 14 s on 4 vCPUs (AMD EPYC).", "Our DFT code, r²SCAN DFPT Γ-point phonons, permittivity and Born charges with their ground state (10 atoms, 180 k-points, further k-points of its own for the field's response): 71 s on 16 vCPUs (AMD EPYC).", "pydefect, finite-size charge corrections, 15 runs: 1 to 3 s each on 4 vCPUs, summing to 33 s.", "Its runs, timed or not, include those on the perfect crystal, and the semilocal search for the defect's structures."]}}